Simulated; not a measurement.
{"material": "amorphous W₇₈Ca₂₂", "nominal_atomic_percent": {"Ca": 22.0, "W": 78.0}, "how_its_cells_were_made": "The learned potential PET-MAD-S 1.6 cooled 6 melts of about 100 atoms (starting temperature 3000 to 3400 K) at 33 to 38 K/ps, with its pressure corrected to DFT's, to 45% of their starting temperature, and then to 300 K in a few ps. VASP, in r²SCAN at one k-point, without spin, then relaxed each glass's atoms and volume at 0 K. So fast a quench leaves more disorder than a real glass has, and the composition may really crystallise or unmix.", "caution": "Some of these results are doubtful; see the notes after them.", "cell": "Number 1 of 6. One cell's values scatter about the glass's.", "atoms_in_the_cell": {"Ca": 22, "W": 78}, "structure": {"method": "A learned potential's quench, relaxed in r²SCAN by VASP.", "cubic_cell_side_angstrom": 12.757, "positions_angstrom": {"Ca": [[8.1, 7.08, 5.1], [6.62, 9.15, 2.74], [4.14, 7.52, 9.3], [4.74, 11.57, 4.94], [11.47, 5.22, 4.8], [1.47, 1.96, 1.82], [2.53, 11.69, 2.14], [3.67, 7.28, 2.25], [1.03, 6.99, 11.34], [1.27, 10.15, 4.81], [1.92, 10.06, 7.93], [0.6, 5.23, 2.16], [12.18, 7.85, 8.67], [1.62, 5.81, 6.54], [3.66, 3.71, 4.37], [6.72, 5.02, 2.64], [4.74, 7.56, 5.94], [11.37, 8.43, 5.5], [5.28, 10.98, 0.52], [10.09, 7.93, 2.25], [0.44, 8.88, 1.29], [5.05, 1.9, 1.63]], "W": [[5.36, 10.77, 8.12], [10.99, 2.05, 6.13], [8.06, 11.2, 9.02], [3.21, 0.5, 11.52], [6.71, 5.83, 8.1], [12.38, 4.31, 9.98], [2.49, 0.45, 5.71], [11.13, 11.65, 5.94], [8.22, 8.94, 12.69], [11.08, 5.23, 7.69], [6.31, 9.55, 10.74], [11.38, 2.55, 3.54], [5.94, 4.72, 12.51], [3.73, 8.55, 12.16], [0.72, 2.65, 5.17], [8.79, 1.8, 2.35], [9.68, 0.18, 7.78], [1.62, 1.88, 9.77], [9.86, 0.6, 12.71], [11.66, 1.36, 9.13], [6.41, 4.09, 5.8], [7.32, 0.64, 0.34], [0.54, 0.36, 7.29], [9.79, 4.62, 2.08], [8.49, 6.14, 0.07], [6.98, 9.83, 6.13], [11.18, 5.22, 12.59], [10.1, 5.88, 10.11], [4.43, 4.55, 7.5], [8.19, 2.03, 6.58], [9.78, 3.16, 8.67], [9.0, 10.44, 4.46], [7.07, 12.51, 3.09], [7.99, 4.22, 10.53], [4.29, 2.25, 9.26], [6.43, 0.5, 8.3], [7.61, 12.22, 6.11], [0.1, 3.27, 7.65], [2.42, 4.36, 9.59], [10.5, 2.93, 11.18], [10.68, 12.09, 10.64], [9.36, 9.84, 7.2], [10.59, 10.42, 0.15], [8.92, 11.41, 1.81], [8.75, 4.73, 6.74], [8.45, 1.17, 10.26], [10.6, 7.73, 11.88], [5.06, 1.77, 6.51], [5.95, 7.5, 12.58], [0.09, 11.82, 0.12], [3.86, 10.68, 10.23], [11.48, 0.32, 1.99], [9.46, 9.26, 10.17], [3.35, 3.14, 11.9], [9.67, 0.46, 4.42], [11.27, 2.85, 0.95], [0.06, 0.29, 4.38], [0.95, 12.11, 9.96], [11.51, 10.96, 8.51], [7.58, 6.97, 10.52], [7.13, 8.51, 8.4], [11.17, 10.86, 3.19], [5.98, 2.28, 11.32], [3.6, 5.78, 12.11], [6.78, 1.86, 4.39], [2.61, 2.63, 7.15], [12.19, 9.81, 10.94], [6.76, 3.18, 8.47], [8.11, 11.37, 11.68], [9.28, 7.19, 7.97], [5.16, 4.76, 10.14], [8.37, 3.24, 0.12], [2.0, 10.52, 11.85], [3.34, 12.72, 8.36], [0.82, 3.9, 12.14], [5.68, 12.49, 10.64], [8.95, 3.52, 4.38], [12.63, 1.37, 11.77]]}}, "density": {"method": "The volume that VASP's r²SCAN gave after the learned potential's quench.", "known_error": "Against 31 measured amorphous metals it was 3% high on average, and its root-mean-square error in a change was 9%.", "g_per_cm3": 12.2}, "resistivity": {"method": "Calculated by the Kubo–Greenwood formula, in r²SCAN without spin, by our plane-wave PAW DFT code, at 500 eV on a shifted 3×3×3 mesh. The formula's delta function is broadened to a half-width of 0.1 eV at 1/e of its height. The conductivity is averaged over the axes. The structure is VASP's relaxed one, with no thermal motion, so the temperature enters only by the Fermi function. Spin–orbit coupling, localisation beyond the cell, and a real sample's impurities, voids and surfaces are left out.", "known_error": "It narrowly missed our bar on 93 measured amorphous metals with under 40% of Mn, Fe and Co. It was about 10% low on average, and the root-mean-square error of the logarithm was 26% (32% among films), against 53% for one constant. By a split made afterwards, the 71 that are based on transition metals give 21% against 28%, with 83% of clearly different pairs in the right order, where our bar is 85%. All ten that measure over 300 µΩ cm came out at 0.4 to 0.7 of that. Only one of the 93 held nitrogen, and none was a boride or phosphide of an early transition metal.", "cautions": ["Some of these results are doubtful; see the notes after them."], "at_300_k_microohm_cm": 179.0, "at_other_broadenings_microohm_cm": {"0.05 eV": 189.0, "0.2 eV": 171.0, "0.4 eV": 166.0}, "notes_on_the_results": {"cautions": ["In this cell, the program found no broadening at which the conductivity is level at 300 K.", "Among the checked alloys that were calculated at 100 to 200 µΩ cm, one constant did as well as this method (22%), so a small difference from another such alloy may not be real."]}}, "density_of_states": {"method": "Our sums over the same levels, in r²SCAN without spin, by our plane-wave PAW DFT code, each broadened by exp(−x²/s²) with s = 0.15 eV, and counting both spins.", "known_error": "It wasn't checked against measurements. A measured Sommerfeld coefficient is larger than the bare one, by the electrons' coupling to vibrations and spins.", "at_the_fermi_level_per_ev_and_atom": 0.77}, "notes_on_the_results": {"caution": ["Some or all of this alloy's cells have partly unmixed, into domains about as wide as a cell. So the values can depend on the cell's size, and needn't be a uniform glass's."]}, "run_times": ["r²SCAN ground state and Kubo–Greenwood sums in our DFT code (100 atoms): 433 s on 16 vCPUs (AMD EPYC)."]}